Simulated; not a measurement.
{"formula": "HfRuIr6", "space_group": "P4/mmm", "property": "orbital make-up of the electronic states", "method": {"name": "r²SCAN, with Löwdin's projections of the states", "program": "our DFT code", "known_error": "In our tests on 61 crystals, our DFT code and VASP agreed within 0.05 eV on a centre and 1 point on a share nine times in ten, but another choice of orbitals often changes a share by 10 to 60% of itself, and typically moves a centre by 0.1 eV, or by 0.3 for an early metal's d and 0.7 for a metal's p."}, "notes": ["Our DFT code projects the states on free atoms' orbitals, made orthogonal by Löwdin's method, and our own script averages over energy, so counts and shares are approximate.", "A shell's centre is the mean energy of the middle 80% of its filled states, over all its element's atoms, and its marks are the means around their 10% and 90% points. Its count includes its share of the bonds, so a formally empty shell has one too.", "Energies are from the Fermi level, and states are counted down to −12 eV, or −17 for Hf 5d. A shell may have gaps between its marks, so its centre is a mean and needn't be a level. Weight in a distant band can pull a mark far out, and the centre too.", "Densities of states are of both spins, and are converged to about 5%, except beside narrow peaks and in dips. Those at the Fermi level are averaged over about 0.1 eV, so beside a steep edge they take in its tail.", "The rest of the states lies in shells that aren't named, such as most elements' outer s, or in no orbital, as between the atoms. Most metals' empty p shells aren't projected on, so their neighbours' counts and shares take in part of that weight.", "These states are calculated without spin–orbit coupling, which would split Hf 5d and Ir 5d."], "structure": {"cell": {"a": 5.514, "c": 3.876}, "sites": [["Hf", "1a", 0, 0, 0], ["Ru", "1c", 0.5, 0.5, 0], ["Ir", "2f", 0, 0.5, 0], ["Ir", "4k", 0.2598, 0.2598, 0.5]], "relaxed_in": "r²SCAN", "starting_structure": "a calculated one from the Alexandria database"}, "values": {"filled_shells": {"Hf 5d": {"electrons_per_atom": 3.1, "centre_eV": -3.64, "lower_mark_eV": -6.6, "upper_mark_eV": -0.9}, "Ru 4d": {"electrons_per_atom": 7.1, "centre_eV": -3.43, "lower_mark_eV": -6.5, "upper_mark_eV": -0.5}, "Ir 5d": {"electrons_per_atom": 7.8, "centre_eV": -3.64, "lower_mark_eV": -6.3, "upper_mark_eV": -1.0}}, "states_at_the_fermi_level_per_eV_per_atom": 0.76, "mean_states_per_eV_per_atom_in_ranges_from_the_fermi_level": {"−1.5 to 0 eV": 0.85, "−0.3 to 0 eV": 0.74, "0 to 0.3 eV": 0.86, "0 to 1.5 eV": 0.85}, "shares_at_the_fermi_level_percent": {"Ir 5d": 61, "Ru 4d": 27, "Hf 5d": 5, "the rest": 7}, "states_at_the_fermi_level_per_eV_per_atom_of_its_element": {"Hf 5d": 0.32, "Ru 4d": 1.65, "Ir 5d": 0.62}}, "ground_state": {"method": "r²SCAN", "program": "our DFT code", "energy_above_hull_meV_per_atom": 61, "magnetic_order": "none"}, "notes_on_the_results": {"notes": ["Within 1.5 eV of the Fermi level the density of states, per eV and atom and averaged over about 0.1 eV, is highest (1.14) at the lower end of that range. Within 1.5 eV of the Fermi level it is lowest (0.62) at the upper end of that range."]}, "run_times": {"this_property": ["Our DFT code, r²SCAN single point with density of states (8 atoms, 441 k-points, 2,448-point k-mesh for the density of states): 14 s on 16 vCPUs (AMD EPYC)."]}}